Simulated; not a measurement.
{"formula": "Y2RuRhAl", "space_group": "Imm2", "property": "relaxed structure and formation energy", "method": {"name": "r²SCAN", "program": "dft", "known_error": "On alloys and other crystals with few anions or none in our tests, it missed measured formation enthalpies by 0.05 eV per atom and volumes by 1.5% on average. Its competing phases and elements may have used one too. Put on one zero, their energies agreed within 0.13 meV per atom in nine of ten, but about one magnetic run in fifty ended in another state."}, "notes": ["A learned potential took the relaxation's first steps, and DFT finished it. No distortion of lower symmetry was looked for, except any that an order of spins or orbitals brings, so the crystal may be unstable against one.", "The hull is built from a list of measured and predicted phases of these elements, in the same method. Most of those were relaxed by a learned potential and then loosely by DFT, which in a few left the potential's cell as it was.", "In our tests the cohesive energies of 22 transition metals missed by 0.4 eV per atom on average, and a compound carries its elements' errors in proportion.", "The states at the Fermi level are averaged over about 0.1 eV.", "Our list of phases has no other structure of this formula, so none was compared."], "values": {"formation_energy_eV_per_atom": -0.734, "energy_above_hull_meV_per_atom": 0, "cohesive_energy_eV_per_atom": 5.45, "band_gap_eV": 0.0, "states_at_fermi_level_per_eV_per_atom": 0.51, "unenhanced_sommerfeld_coefficient_mJ_per_K2_per_mol_of_atoms": 1.19, "density_g_per_cm3": 6.78, "volume_Å3_per_atom": 20.02, "magnetic_order": "none", "dimensions_of_bonding": 3, "is_polar": true, "nearest_neighbours_Å": {"Ru–Al": 2.5, "Rh–Al": 2.53, "Y–Rh": 2.95}, "neighbours": {"Y": "3 Rh (1 at 2.95 and 2 at 3.00 Å), 3 Ru at 2.98 Å, 4 Al (2 at 3.23, 1 at 3.37 and 1 at 3.45 Å) and 5 Y (1 at 3.40 and 4 at 3.66 Å)", "Ru": "2 Al at 2.50 Å (106° apart), 2 Rh at 2.84 and 3.06 Å and 6 Y at 2.98 Å", "Rh": "2 Al at 2.53 Å (104° apart), 2 Ru at 2.84 and 3.06 Å and 6 Y (2 at 2.95 and 4 at 3.00 Å)", "Al": "2 Ru at 2.50 Å, 2 Rh at 2.53 Å and 8 Y (4 at 3.23, 2 at 3.37 and 2 at 3.45 Å) [distorted icosahedron]"}, "shortest_distances_of_other_pairs_Å": {"Ru–Ru": 4.0, "Rh–Rh": 4.0, "Al–Al": 4.0}, "lowest_mixture_of_other_formulas": [{"formula": "Y2Rh2Al", "space_group": "Immm", "share_of_atoms": 0.5, "formation_energy_eV_per_atom": -0.943, "structure_is_from": "Alexandria"}, {"formula": "Y2Ru2Al", "space_group": "Immm", "share_of_atoms": 0.5, "formation_energy_eV_per_atom": -0.506, "structure_is_from": "OQMD"}], "energy_above_that_mixture_meV_per_atom": -10}, "structure": {"cell": {"a": 3.997, "b": 8.487, "c": 5.902}, "sites": [["Y", "4d", 0, 0.2994, 0], ["Ru", "2a", 0, 0, 0.2628], ["Rh", "2a", 0, 0, 0.7447], ["Al", "2b", 0, 0.5, 0.5076]], "relaxed_in": "r²SCAN", "before_relaxation": {"source": "a calculated one from the Open Quantum Materials Database", "space_group": "Imm2", "cell": {"a": 4.036, "b": 8.541, "c": 5.908}, "sites": [["Y", "4d", 0, 0.2988, 0], ["Ru", "2a", 0, 0, 0.2624], ["Rh", "2a", 0, 0, 0.7423], ["Al", "2b", 0, 0.5, 0.5064]]}}, "notes_on_the_results": {"notes": ["The formation energy is relative to hcp Y (ferromagnetic in r²SCAN, unlike the real metal; the moments lower it by about 40 meV per atom), hcp Ru, fcc Rh and fcc Al.", "No lower state came from starting with parallel or opposed spins."]}, "run_times": {"relaxation_and_ground_state": ["The learned potential PET-MAD, first guess at the structure, which DFT may not use (5 atoms): 13 s on 4 vCPUs (Intel Xeon).", "r²SCAN single point, 7 runs: from 10 s (5 atoms, 96 k-points, spin-polarised) to 45 s (10 atoms, 180 k-points, spin-polarised, light settings) on 4 vCPUs (AMD EPYC), summing to 2.2 min.", "r²SCAN single point, 3 runs (10 atoms, 180 k-points, spin-polarised, light settings): 14 to 16 s each on 16 vCPUs (AMD EPYC), summing to 44 s.", "r²SCAN relaxation (5 atoms, 576 k-points, 6 steps): 12 s on 16 vCPUs (AMD EPYC).", "r²SCAN single point with band energies (5 atoms, 576 k-points, bands at 356 k-points): 34 s on 4 vCPUs (AMD EPYC).", "Together these used 27 vCPU-minutes."]}}